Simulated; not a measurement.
{"film": "Al3Sc", "face": "Al₃Sc(111)", "precursor": "Sc(acac)3", "co_reactants": ["Al(N(CH3)2)3", "H2"], "abbreviations": {"Hacac": "acetylacetone (enol), C5H8O2", "acac": "acetylacetonate, C5H7O2"}, "about": "A calculated cycle of thermal atomic layer deposition (ALD), in growth on one face of the film itself, so it says nothing of nucleation on another material. Its values are calculated, and use a measurement only where they say so. The precursor and the process may never have been tried, and volatility wasn't calculated. * marks an adsorbed species, (g) a gas and (s) a solid. Formulas show which atoms are joined, and no multiple bonds.", "caveat": "In rev-vdW-DF2's tests of this slab with Cl, CO and an adatom, a finer k-mesh than the energies' moved an energy of adsorption by up to 0.03 eV (2.3%), a wider cell (where the site was the same) by 0.04 eV (2.8%), and more held layers by 0.11 eV (7.6%), where the percentages are of those energies' mean size.", "series": ["Thermal ALD on Al₃Sc(111) with Al(N(CH3)2)3 and then H2, in which the metal's precursor changes", "Thermal ALD on Al₃Sc(111) from Sc(acac)3, in which the co-reactant changes", "Thermal ALD from Sc(acac)3 and Al(N(CH3)2)3 and then H2, in which the film or its face changes"], "conditions": "Sc(acac)3 at 10 Pa for 2 s, then Al(N(CH3)2)3 at 100 Pa for 10 s, then H2 at 100 Pa for 10 s, each followed by 5 s in vacuum. Single Al(N(CH3)2)3 units are in equilibrium with larger molecules, which are taken to land as such units with no barrier.", "method": {"slab": "The slab was cut from the crystal at rev-vdW-DF2's lattice (a = 4.094 Å), and is 7.3 Å thick, with its lowest 50% of atoms held and Al and Sc outermost. In rev-vdW-DF2 it had the lowest surface energy of 9 endings of 5 low-index faces that aren't polar, each in its smallest cell, at chemical potentials midway between those of the film's equilibria with its two neighbouring solids.", "dft": "Plane-wave PAW DFT in our DFT code. Each adsorbed fragment and each step was calculated alone on a slab about 11 to 14 Å wide. Learned potentials proposed poses and paths, and rev-vdW-DF2 gave the structures and the adsorbates' harmonic vibrations. r²SCAN+rVV10, optB88-vdW and RPBE are single points on those. optB88-vdW is close kin to rev-vdW-DF2, so their agreement shows little. RPBE has no dispersion, and can leave a molecule unbound on those structures, which acts as a false barrier to its landing, so its kinetics means little for bulky precursors.", "network": "The steps were listed by rule: the loss of each ligand, the scissions of small fragments, chosen transfers of H and of ligands, and the ways to volatile products. A step outside that list may be faster. A metal complex or silane that any of our cycles doses is taken only in the pose in which it lands, even where a step makes it on the face. Some have a form that is lower by 0.2 to about 2 eV, so such a step can be far too slow. A larger ligand breaks down only by the one or two routes that a rough search with the learned potential PET-MAD found easiest, and takes H in one order. That choice matters: for one Ru precursor, adding other cycles' carbon fragments cut the growth 7 to 600 times, and the precursor's own deposition thousands of times. The co-reactant by itself runs on all this cycle's steps, which depend on the precursor's ligands, so its own deposit, and whether growth counts as self-limited, can differ greatly between cycles on one face.", "rates": "Harmonic transition-state theory, on the adsorbates' own modes less a saddle's lowest, with those under 50 cm⁻¹ raised to that, and ideal gases with their full entropy. There's no tunnelling, and equivalent paths count once. Diffusion and a molecule's landing in its adsorbed state are assumed to have no barrier. An atom joins or leaves a solid, with no barrier, as a bare adatom. On a flat face a lone one usually lies well above the solid, so the last ligand may leave more easily at a real step or island. A metal atom can also do so with one of the face's O, as at a kink, and in a further run with one halogen. Either can give etching, which may or may not be real. Where DFT's layers of a compound film's own elements, or of Al or Zn, gather into islands, atoms also pass straight between those and the solids, which can speed etching as well as growth, though a step's values are a lone adatom's. Other atoms first have to leave theirs.", "simulation": "Our own mean-field rate equations, with 15 sites a nm² and nothing fitted to measurements, ran from the clean face for up to 100 cycles. Residues can go on building up for thousands, so even a growth that isn't marked as still changing may later fall, or stop. By-products never return, one with a metal, Si or B but no C or H leaves no faster than its vapour pressure in that functional allows (where it isn't also a reactant, and the calculated solids and 100 Pa of O2 can make it up; RPBE's is often many powers of ten above the others', and can give false etching), and the face keeps its structure. In a cycle, residues stay on top and block the face, and a solid that their chemical potentials favour is only noted. The precursor was also run by itself, on the steps that all its cycles on this face share, and once more with its metal's carbides, nitrides, oxides and phosphides free to grow and one atomic layer of the film within reach. Any carbon of its own can also become graphite, with no barrier, in a third such run, and in no other. In those three its own O, and its N except on a nitride, are crowded as its other fragments are. No other solid has a surface of its own, so the model can miss the growth of an oxide that ends a real window. The cycles ended sooner only where they repeated exactly, or were very slow to integrate. Any others are marked as still changing if their deposit varied by over 5% plus 0.005 atoms a nm² in the last 30, unless they swing. A swing's mean can depend on the time steps. The metal and each calculated compound of the film's two elements can grow, with no barrier to nucleation or to mixing, though a bare metal atom reaches a compound only through its pure solid, and one atomic layer of the earlier film can react in each cycle, or in the whole of a reactant's run by itself. Many windows rest on that depth. Bare foreign adatoms that are under 1e-20 a site name no solid, unless the face also holds islands of them, or bare carbon chains.", "crowding": "A fragment's binding weakens as in DFT's layers of it, or of one with the same two or more atoms other than H, and steeply beyond the densest, which a small cell can make too sharp for a large ligand. Any other, and NH3, is raised by the layer's spreading pressure times its van der Waals footprint, and if it's volatile by at most its binding. Any attraction in DFT's layers is left out, unless single atoms gather into islands. A gas with a calculated vapour pressure counts as volatile above 1e-4 Pa, a sharp switch that can itself start or stop the growth. Only this cycle's own layers lend their curves, so another cycle on this face may crowd the same fragment differently. A molecule that may lie on top of the layer takes almost no room, so one that evaporates slowly can pile up past a layer. A metal complex's saddle is raised as its reactants are, and any other by the mean of its two sides. There are no hydrogen bonds between unlike species, so NH3 and H2O are hindered too much. In 5678 of our rev-vdW-DF2 calculations of a fragment or a saddle in a layer of another, made after this rule was chosen, the mean rise was 0.52 eV, and 0.80 eV by this rule, whose mean error was 0.50 eV (77% of the rises' mean size). 40% of those layers were of O, CO, Cl or F, and 75% on pure metals. A full layer can jam, since a step's products need their whole size in it, which can give a false lack of growth. Growth can be very sensitive to those sizes: making one residue 7% smaller cut one cycle's a hundredfold, and giving fragments that differ only in H their own sizes, in place of one, moved some onsets by over 200 K, in several functionals alike. The model also assumes that H crowds only H, that bare metal atoms crowd only each other, that a co-reactant's own O, N, halogen, Si, B, Al or Zn species crowd only each other (but for O beside a halide or oxide precursor), and that all the rest crowd each other. In DFT's layers those groups do crowd each other. The assumption stands in for a real layer's defects and for reactions on top of it, so the groups' amounts can add up to more than a real face holds. One further run has a single group. Where a layer was calculated in two cells, and its lone fragment binds more strongly in the wider one than in the narrower, that gain is left out, as is any smaller repulsion."}, "checks_against_measurements": ["This model missed our pass mark against published processes (70% of each outcome right, and temperatures within 50 K, better than guessing their median and 75% in order). So did an earlier version, whose cases guided its changes. It ran at its own doses, on flat faces, and is fitted to no case, but wasn't built blind to any. Growth counted, self-limited or not, at any temperature that the paper tried, unless one foreign solid stayed favoured. The figures are rev-vdW-DF2's. Its new cases are too few for a pass. Of 6 processes that grew the metal, it grew it in 3, but all of those are just old cases with one more dose. In 6 that grew an oxide or a nitride, it grew no metal, but nothing else either. For 7 precursors, its temperatures of decomposition were a mean 219 K from the published ones (42% of the absolute temperature; +162 K with its sign), or 120 K (23%; +40 K) if their carbon can become graphite, against 85 K for guessing their median. Many of the published ones are only upper bounds, and one is disputed. On the old cases, which are no test of the changes, it grew the metal in 19 of the 24 that did (RPBE in 4, and rev-vdW-DF2 in 2 if every adsorbate crowds every other), and wrongly in 3 of the 11 that didn't. It was off by 78 K (16%; +58 K) in 18 lowest reported temperatures of growth, against 47 K for guessing, and by 267 K (50%; +255 K) in 8 of decomposition, or 126 K (24%; +37 K) with graphite, against 86 K. Temperatures outside 50 to 650 °C count as those ends, and without graphite 9 of the 15 precursors didn't decompose below 650 °C. Most of the processes that grew the metal burn the ligands of Ru, Rh or Ir, and none confirms the model's growth from a chloride, or of a silicide or an aluminide.", "Against the tabulated enthalpies of 26 whole reactions of 12 precursors (halides, carbonyls and RuO₄), for each molecule of precursor, the mean absolute error was 1.57 eV (47% of the mean size) in rev-vdW-DF2, 1.59 (47%) in r²SCAN+rVV10, 1.94 (57%) in optB88-vdW and 1.76 (52%) in RPBE. Every one was too far uphill in every method, so the methods' spread doesn't show this error. VASP repeated three of them in all but RPBE, and was a further 0.05 to 0.36 eV uphill (2% to 13% of the error). In rev-vdW-DF2, 93 differences between them of over 0.3 eV (5.1 on average) were 15% off, and 95% had the right sign. So rev-vdW-DF2 missed our pass mark (0.5 eV and 15%). For 3 that burn two precursors' ligands, the mean absolute error was 5.53 eV (8.9% of the mean size) in rev-vdW-DF2, 4.46 (7.1%) in r²SCAN+rVV10, 5.67 (9.1%) in optB88-vdW and 4.88 (7.8%) in RPBE. So rev-vdW-DF2 missed our pass mark (the same).", "Against 15 barriers of small molecules on Ru, Rh, Ir and NiAl, derived from measurements (three are those of functionals that match molecular beams, one of them RPBE), the mean absolute error was 0.41 eV (46% of the mean size) in rev-vdW-DF2, 0.50 (55%) in r²SCAN+rVV10, 0.35 (39%) in optB88-vdW and 0.16 (18%) in RPBE. On average rev-vdW-DF2 put the 7 from the gas 0.56 eV (77%) too low, the 5 splittings on the surface 0.29 eV (31%) too low and the 3 recombinations 0.28 eV (22%) too high. In rev-vdW-DF2, 29 differences between them of over 0.2 eV (0.87 on average) were 58% off, and 86% had the right sign. So rev-vdW-DF2 missed our pass mark (0.2 eV and 25%, with differences under 50% off and 85% right in sign). RPBE met it. Trends between faces are barely tested. No measured case had a halogen, a precursor or a large ligand, or was on Mo or a silicide.", "Against 9 binding energies of H, O and small molecules on Ru, Rh and Ir, derived from measurements, the mean absolute error was 0.33 eV (29% of the mean size) in rev-vdW-DF2, 0.49 (43%) in r²SCAN+rVV10, 0.33 (29%) in optB88-vdW and 0.29 (25%) in RPBE. In rev-vdW-DF2, all of them were too strong. RPBE's error is mostly that of NH₃ and two alkanes, which it binds too weakly or not at all. In rev-vdW-DF2, 7 differences between them of over 0.2 eV (0.61 on average) were 25% off, and 100% had the right sign. So rev-vdW-DF2 missed our pass mark (0.2 eV and 25%, with differences under 50% off and 85% right in sign). Trends between faces are barely tested. No measured case had a halogen, a precursor or a large ligand, or was on Mo or a compound."], "this_network": {"fragments": 90, "steps": {"with a saddle": 141, "with no saddle on their lowest proposed path": 2}, "layers": 20}, "how_steps_are_given": "Each functional's list is the reaction energy and the barrier (electronic, in eV), and log10 of the rate constant per second at 200, 300 and 400 °C. All are for the bare face, and count from reactants that lie apart, so crowding changes them. A rate is the constant times each reactant's coverage, and a landing's is for one site at its dose's pressure. The bonds and the prefactor are rev-vdW-DF2's, and the prefactor goes with the electronic barrier at 300 °C. The lists of fastest steps rank only scissions, chosen transfers and desorption, and not additions or most other reverse steps, which may be faster.", "cycle": {"simulation": "rev-vdW-DF2's at 400 °C", "outcome": "no growth of Al3Sc, with solid AlN favoured", "route": "A closed route for one unit of film, which doesn't run at any useful rate. It's pieced together from the commonest steps in any of that simulation's cycles, with a preference for taking up a co-reactant and for ordinary by-products. On balance this route takes up no H2.", "net": {"reaction": "Sc(acac)3(g) + 3 [Al(N(CH3)2)3]2(g) → Al3Sc(s) + 3 Al(N(CH3)2)2(acac)(g) + 12 CH3NCH2(g) + 6 H2(g)", "electronic energy, and free energy at 200, 300 and 400 °C with each gas at 1 bar, in eV": {"rev-vdW-DF2": [21.54, 6.25, 3.56, 0.86], "r²SCAN+rVV10": [23.73, 8.44, 5.74, 3.04], "optB88-vdW": [22.52, 7.23, 4.54, 1.83], "RPBE": [15.45, 0.16, -2.53, -5.24]}, "agreement": "The functionals disagree on the sign at 300 °C, where they differ by up to 8.27 eV, or 202% of its mean size.", "by_other_methods": {"about": "Enthalpy at 298 K, partly from measurement. The gases and the solid's free atoms are in each method, in Gaussians, with rev-vdW-DF2's vibrations. The atoms condense by their elements' measured enthalpies of sublimation (CRC Handbook, 2000), and a compound forms from its elements in rev-vdW-DF2. It has no spin–orbit coupling, whose lowering of a heavy atom would put deposition further downhill. No rate or simulation uses it. Against the tabulated enthalpies of 12 reductions of gaseous halides and oxides by H₂, the mean absolute error was 0.46 eV (20% of the mean size) in ωB97M-V, 0.55 (23%) in ωB97M(2) and 0.35 (15%) in CCSD(T). So ωB97M-V missed our pass mark (0.5 eV and 15%). On the 26 reactions by which the slabs' methods were checked, the mean absolute error was 0.72 eV (21% of the mean size) in ωB97M-V, 0.85 (25%) in ωB97M(2) and 0.32 (9.4%) in CCSD(T). On the 3 that burn ligands, the mean absolute error was 1.68 eV (2.7% of the mean size) in ωB97M-V, 1.68 (2.7%) in ωB97M(2) and 0.32 (2.1%) in CCSD(T) (on the 1 that gave a value). No scored case had Rh or Ir.", "enthalpy_at_25_°C_eV": {"ωB97M-V": 21.61, "ωB97M(2)": 21.51}}}, "doses": [{"dose": "Sc(acac)3", "sum": "Sc(acac)3(g) + 2 Al* → 2 Al(acac)* + Sc(CH3C(O)CHC(CH2)O)* + 1/2 H2(g)", "steps": [{"step": "Sc(acac)3(g) → Sc(acac)3*", "rev-vdW-DF2": [-2.92, 0.0, 3.6, 3.6, 3.6], "r²SCAN+rVV10": [-3.1, 0.0, 3.6, 3.6, 3.6], "optB88-vdW": [-3.14, 0.0, 3.6, 3.6, 3.6], "RPBE": [0.71, 0.71, -13.2, -11.9, -10.9]}, {"step": "Sc(acac)3* → Sc(acac)2* + acac*", "note": "Its top is the highest of several saddles.", "rev-vdW-DF2": [0.02, 0.54, 7.2, 8.2, 8.9], "r²SCAN+rVV10": [0.1, 0.72, 5.4, 6.7, 7.6], "optB88-vdW": [0.08, 0.58, 6.9, 7.9, 8.7], "RPBE": [0.12, 0.24, 10.4, 10.9, 11.2], "bonds_at_the_saddle": "Sc–O 3.33 Å", "log10_prefactor": 13.0}, {"step": "Sc(acac)2* → Sc(acac)* + acac*", "rev-vdW-DF2": [0.62, 0.76, 5.5, 7.0, 8.0], "r²SCAN+rVV10": [0.66, 0.83, 4.8, 6.4, 7.5], "optB88-vdW": [0.67, 0.76, 5.5, 7.0, 8.0], "RPBE": [-0.34, 0.06, 13.0, 13.1, 13.1], "bonds_at_the_saddle": "Sc–C 3.26 Å", "log10_prefactor": 13.7}, {"step": "Sc(acac)* → Sc(CH3C(O)CHC(CH2)O)* + H*", "rev-vdW-DF2": [-0.04, 0.79, 5.6, 6.8, 7.6], "r²SCAN+rVV10": [-0.03, 0.86, 4.8, 6.2, 7.1], "optB88-vdW": [-0.05, 0.79, 5.6, 6.8, 7.6], "RPBE": [0.51, 1.2, 1.2, 3.2, 4.6], "bonds_at_the_saddle": "C–H 1.49 Å", "log10_prefactor": 13.8}, {"step": "Al* + acac* → Al(acac)*", "times": "2", "note": "Its top is the highest of several saddles.", "rev-vdW-DF2": [0.1, 0.86, 3.0, 4.5, 5.6], "r²SCAN+rVV10": [0.09, 1.14, 0.0, 2.1, 3.5], "optB88-vdW": [0.13, 0.85, 3.1, 4.6, 5.7], "RPBE": [-0.4, 1.3, -1.6, 0.7, 2.4], "bonds_at_the_saddle": "Al–C 3.24 Å", "log10_prefactor": 12.1}, {"step": "2 H* → H2*", "times": "1/2", "note": "Its top is the highest of several saddles.", "rev-vdW-DF2": [0.59, 1.05, 2.3, 4.3, 5.6], "r²SCAN+rVV10": [0.71, 1.14, 1.3, 3.5, 4.9], "optB88-vdW": [0.6, 1.1, 1.8, 3.8, 5.2], "RPBE": [0.52, 1.03, 2.5, 4.4, 5.8], "bonds_at_the_saddle": "H–H 1.01 Å", "log10_prefactor": 13.5}, {"step": "H2* → H2(g)", "times": "1/2", "rev-vdW-DF2": [0.28, 0.28, 11.8, 12.1, 12.3], "r²SCAN+rVV10": [0.3, 0.3, 11.5, 11.9, 12.2], "optB88-vdW": [0.27, 0.27, 11.9, 12.2, 12.4], "RPBE": [0.09, 0.09, 13.0, 13.1, 13.1], "log10_prefactor": 14.6}]}, {"dose": "Al(N(CH3)2)3", "sum": "3 [Al(N(CH3)2)3]2(g) + 2 Al(acac)* + Sc(CH3C(O)CHC(CH2)O)* → Al3Sc(s) + 3 Al(N(CH3)2)2(acac)(g) + 2 Al* + 12 CH3NCH2(g) + 11/2 H2(g)", "steps": [{"step": "[Al(N(CH3)2)3]2(g) → 2 Al(N(CH3)2)3*", "times": "3", "rev-vdW-DF2": [-2.17, 0.0, 4.7, 4.6, 4.3], "r²SCAN+rVV10": [-2.15, 0.0, 4.7, 4.6, 4.5], "optB88-vdW": [-2.24, 0.0, 4.7, 4.6, 4.5], "RPBE": [0.21, 0.21, -9.1, -10.0, -10.6]}, {"step": "Al(N(CH3)2)3* → Al(N(CH3)2)2* + N(CH3)2*", "times": "6", "rev-vdW-DF2": [0.03, 0.49, 7.8, 8.6, 9.3], "r²SCAN+rVV10": [0.04, 0.51, 7.6, 8.5, 9.1], "optB88-vdW": [0.08, 0.54, 7.2, 8.2, 8.9], "RPBE": [-0.18, 0.57, 7.0, 8.0, 8.7], "bonds_at_the_saddle": "Al–N 2.68 Å", "log10_prefactor": 13.0}, {"step": "Al(acac)* → Al* + acac*", "times": "2", "note": "Its top is the highest of several saddles.", "rev-vdW-DF2": [-0.1, 0.76, 4.0, 5.3, 6.2], "r²SCAN+rVV10": [-0.09, 1.05, 0.9, 2.7, 4.1], "optB88-vdW": [-0.13, 0.73, 4.3, 5.6, 6.5], "RPBE": [0.4, 1.7, -6.0, -3.0, -0.8], "bonds_at_the_saddle": "Al–C 3.24 Å", "log10_prefactor": 12.0}, {"step": "Al(N(CH3)2)2* → Al(N(CH3)2)* + N(CH3)2*", "times": "3", "rev-vdW-DF2": [0.39, 0.73, 6.3, 7.6, 8.5], "r²SCAN+rVV10": [0.32, 0.77, 5.9, 7.3, 8.2], "optB88-vdW": [0.43, 0.74, 6.2, 7.5, 8.5], "RPBE": [0.24, 0.59, 7.8, 8.8, 9.6], "bonds_at_the_saddle": "Al–N 3.09 Å", "log10_prefactor": 14.0}, {"step": "Al(N(CH3)2)* → Al* + N(CH3)2*", "times": "3", "rev-vdW-DF2": [0.0, 0.49, 7.4, 8.3, 8.9], "r²SCAN+rVV10": [0.07, 0.71, 5.1, 6.4, 7.3], "optB88-vdW": [-0.01, 0.46, 7.7, 8.5, 9.1], "RPBE": [0.49, 0.86, 3.5, 5.0, 6.1], "bonds_at_the_saddle": "Al–N 2.82 Å", "log10_prefactor": 12.6}, {"step": "N(CH3)2* → CH3NCH2* + H*", "times": "12", "rev-vdW-DF2": [-0.46, 0.77, 6.2, 7.4, 8.2], "r²SCAN+rVV10": [-0.55, 0.83, 5.5, 6.8, 7.7], "optB88-vdW": [-0.45, 0.81, 5.7, 7.0, 7.8], "RPBE": [-0.24, 0.92, 4.6, 6.0, 7.0], "bonds_at_the_saddle": "C–H 1.75 Å", "log10_prefactor": 14.1}, {"step": "Sc(CH3C(O)CHC(CH2)O)* + H* → Sc(acac)*", "rev-vdW-DF2": [0.04, 0.83, 4.1, 5.6, 6.7], "r²SCAN+rVV10": [0.03, 0.89, 3.4, 5.1, 6.3], "optB88-vdW": [0.05, 0.84, 3.9, 5.5, 6.6], "RPBE": [-0.51, 0.69, 5.5, 6.8, 7.7], "bonds_at_the_saddle": "C–H 1.49 Å", "log10_prefactor": 12.9}, {"step": "Sc(acac)* → Sc* + acac*", "rev-vdW-DF2": [1.34, 1.82, -6.4, -3.1, -0.8], "r²SCAN+rVV10": [1.44, 2.01, -8.4, -4.8, -2.2], "optB88-vdW": [1.34, 1.81, -6.2, -3.0, -0.6], "RPBE": [1.9, 2.52, -13.9, -9.2, -6.0], "bonds_at_the_saddle": "Sc–C 3.76 Å", "log10_prefactor": 12.9}, {"step": "Al(N(CH3)2)2* + acac* → Al(N(CH3)2)2(acac)*", "times": "3", "note": "Its top is the highest of several saddles.", "rev-vdW-DF2": [0.01, 0.82, 2.9, 4.4, 5.4], "r²SCAN+rVV10": [-0.1, 0.86, 2.5, 4.0, 5.1], "optB88-vdW": [-0.03, 0.8, 3.2, 4.6, 5.6], "RPBE": [0.65, 1.31, -2.3, 0.1, 1.7], "bonds_at_the_saddle": "Al–O 3.05 Å", "log10_prefactor": 11.6}, {"step": "Al(N(CH3)2)2(acac)* → Al(N(CH3)2)2(acac)(g)", "times": "3", "rev-vdW-DF2": [2.03, 2.03, -0.8, 2.9, 5.5], "r²SCAN+rVV10": [2.18, 2.18, -2.4, 1.6, 4.4], "optB88-vdW": [2.15, 2.15, -2.2, 1.8, 4.6], "RPBE": [-0.55, 0.0, 13.0, 13.1, 13.1], "log10_prefactor": 20.7}, {"step": "CH3NCH2* → CH3NCH2(g)", "times": "12", "rev-vdW-DF2": [2.03, 2.03, -3.4, 0.2, 2.8], "r²SCAN+rVV10": [2.21, 2.21, -5.3, -1.3, 1.4], "optB88-vdW": [2.06, 2.06, -3.7, 0.0, 2.6], "RPBE": [1.06, 1.06, 6.9, 8.8, 10.0], "log10_prefactor": 18.1}, {"step": "2 H* → H2*", "times": "11/2", "values": "as above"}, {"step": "H2* → H2(g)", "times": "11/2", "values": "as above"}, {"step": "Sc* → Sc(s)", "reaction_energy_eV": {"rev-vdW-DF2": -0.43, "r²SCAN+rVV10": -0.4, "optB88-vdW": -0.45, "RPBE": -0.41}}, {"step": "1/3 Sc(s) + Al* → 1/3 Al3Sc(s)", "times": "3", "reaction_energy_eV": {"rev-vdW-DF2": -0.69, "r²SCAN+rVV10": -0.7, "optB88-vdW": -0.63, "RPBE": -0.69}}]}]}, "competing_reactions": {"fastest_steps_of_each_reactant_and_ligand": {"Sc(acac)3*": [{"step": "Sc(acac)3* → Sc(acac)2* + acac*", "values": "as above"}, {"step": "Sc(acac)3* → Sc(CH3C(O)CHC(CH2)O)(acac)2* + H*", "rev-vdW-DF2": [-0.19, 0.7, 5.9, 6.9, 7.6], "r²SCAN+rVV10": [-0.2, 0.69, 6.0, 7.0, 7.7], "optB88-vdW": [-0.16, 0.7, 5.8, 6.8, 7.6], "RPBE": [0.25, 1.12, 1.3, 3.1, 4.4], "bonds_at_the_saddle": "C–H 1.56 Å", "log10_prefactor": 13.0}, {"step": "Sc(acac)3* → Sc(acac)3(g)", "rev-vdW-DF2": [2.92, 2.92, -8.9, -3.4, 0.4], "r²SCAN+rVV10": [3.1, 3.1, -10.8, -5.0, -1.0], "optB88-vdW": [3.14, 3.14, -11.2, -5.3, -1.2], "RPBE": [-0.71, 0.0, 13.0, 13.1, 13.1], "log10_prefactor": 22.3}], "Al(N(CH3)2)3*": [{"step": "Al(N(CH3)2)3* → Al(N(CH3)2)2* + N(CH3)2*", "values": "as above"}, {"step": "Al(N(CH3)2)3* → Al(N(CH3)2)3(g)", "rev-vdW-DF2": [2.03, 2.03, -2.4, 1.2, 3.8], "r²SCAN+rVV10": [2.13, 2.13, -3.4, 0.4, 3.0], "optB88-vdW": [2.14, 2.14, -3.5, 0.3, 3.0], "RPBE": [0.32, 0.32, 13.0, 13.1, 13.1], "log10_prefactor": 19.1}], "H2*": [{"step": "H2* → H2(g)", "values": "as above"}, {"step": "H2* → 2 H*", "note": "Its top is the highest of several saddles.", "rev-vdW-DF2": [-0.59, 0.46, 8.2, 8.9, 9.3], "r²SCAN+rVV10": [-0.71, 0.43, 8.6, 9.2, 9.6], "optB88-vdW": [-0.6, 0.5, 7.8, 8.5, 9.1], "RPBE": [-0.52, 0.52, 7.7, 8.4, 8.9], "bonds_at_the_saddle": "H–H 1.01 Å", "log10_prefactor": 12.9}], "acac*": [{"step": "acac* → CH3CCHC(CH3)O* + O*", "rev-vdW-DF2": [-1.69, 0.28, 9.7, 10.2, 10.5], "r²SCAN+rVV10": [-1.82, 0.28, 9.8, 10.2, 10.5], "optB88-vdW": [-1.75, 0.25, 10.0, 10.4, 10.7], "RPBE": [-1.32, 0.64, 5.9, 7.0, 7.8], "bonds_at_the_saddle": "C–O 1.76 Å", "log10_prefactor": 12.6}, {"step": "acac* → CH3C(O)CHC(CH2)O* + H*", "rev-vdW-DF2": [-0.06, 0.77, 5.8, 7.0, 7.8], "r²SCAN+rVV10": [-0.15, 0.78, 5.7, 6.9, 7.7], "optB88-vdW": [-0.1, 0.81, 5.5, 6.7, 7.5], "RPBE": [0.2, 1.09, 2.4, 4.2, 5.4], "bonds_at_the_saddle": "C–H 1.53 Å", "log10_prefactor": 13.8}], "N(CH3)2*": [{"step": "N(CH3)2* → CH3NCH2* + H*", "values": "as above"}]}, "the_precursor_alone": {"about": "One dose and purge of the precursor on the clean face at 400 °C, in rev-vdW-DF2's simulation.", "gases_given_off_less_taken_up_per_nm2": {"H2(g)": 6.0, "Sc(acac)3(g)": -0.8, "CH3CCH(g)": 0.45, "C2H2(g)": 0.23, "CH3C(O)CHCCH2(g)": 0.0056}, "left_on_each_nm2": {"O*": 4.0, "C2*": 3.9, "C*": 0.48, "Sc(acac)*": 0.26, "Al*": 0.13, "Al(acac)*": 0.077}, "one_of_its_routes": "Sc(acac)3(g) → Sc(acac)* + 2 CH3CCH(g) + 3 H2(g) + 2 C2* + 4 O*", "steps": [{"step": "Sc(acac)3(g) → Sc(acac)3*", "values": "as above"}, {"step": "Sc(acac)3* → Sc(acac)2* + acac*", "values": "as above"}, {"step": "Sc(acac)2* → Sc(acac)* + acac*", "values": "as above"}, {"step": "acac* → CH3CCHC(CH3)O* + O*", "times": "2", "values": "as above"}, {"step": "CH3CCHC(CH3)O* → CH3CCHCCH3* + O*", "times": "2", "rev-vdW-DF2": [-1.7, 0.58, 7.4, 8.4, 9.1], "r²SCAN+rVV10": [-1.81, 0.58, 7.4, 8.4, 9.1], "optB88-vdW": [-1.76, 0.55, 7.7, 8.7, 9.3], "RPBE": [-1.49, 0.68, 6.3, 7.5, 8.4], "bonds_at_the_saddle": "C–O 1.81 Å", "log10_prefactor": 13.5}, {"step": "CH3CCHCCH3* → CH3CCHCCH2* + H*", "times": "2", "rev-vdW-DF2": [0.43, 0.95, 4.1, 5.6, 6.7], "r²SCAN+rVV10": [0.46, 1.02, 3.3, 4.9, 6.1], "optB88-vdW": [0.4, 0.95, 4.0, 5.6, 6.6], "RPBE": [0.52, 1.03, 3.2, 4.9, 6.1], "bonds_at_the_saddle": "C–H 1.73 Å", "log10_prefactor": 13.9}, {"step": "CH3CCHCCH2* → CH2CCHCCH2* + H*", "times": "2", "rev-vdW-DF2": [0.25, 0.86, 5.3, 6.6, 7.6], "r²SCAN+rVV10": [0.2, 0.91, 4.8, 6.2, 7.2], "optB88-vdW": [0.24, 0.88, 5.0, 6.4, 7.4], "RPBE": [0.31, 0.92, 4.6, 6.1, 7.1], "bonds_at_the_saddle": "C–H 1.65 Å", "log10_prefactor": 14.2}, {"step": "CH2CCHCCH2* → CH2CCH* + CH2C*", "times": "2", "rev-vdW-DF2": [0.2, 1.09, 2.6, 4.6, 5.9], "r²SCAN+rVV10": [0.21, 1.2, 1.5, 3.7, 5.2], "optB88-vdW": [0.11, 1.05, 3.1, 5.0, 6.3], "RPBE": [0.19, 1.18, 1.8, 3.9, 5.3], "bonds_at_the_saddle": "C–C 2.13 Å", "log10_prefactor": 14.2}, {"step": "CH2C* → CHC* + H*", "times": "2", "rev-vdW-DF2": [0.2, 1.01, 3.8, 5.5, 6.6], "r²SCAN+rVV10": [0.03, 1.01, 3.8, 5.4, 6.6], "optB88-vdW": [0.19, 1.06, 3.3, 5.0, 6.2], "RPBE": [0.46, 1.13, 2.6, 4.4, 5.7], "bonds_at_the_saddle": "C–H 1.57 Å", "log10_prefactor": 14.4}, {"step": "CHC* → C2* + H*", "times": "2", "rev-vdW-DF2": [-0.21, 0.88, 5.0, 6.4, 7.5], "r²SCAN+rVV10": [-0.19, 1.01, 3.7, 5.4, 6.5], "optB88-vdW": [-0.26, 0.89, 4.9, 6.4, 7.4], "RPBE": [-0.07, 0.99, 3.9, 5.5, 6.7], "bonds_at_the_saddle": "C–H 1.58 Å", "log10_prefactor": 14.2}, {"step": "CH2CCH* + H* → CH3CCH*", "times": "2", "rev-vdW-DF2": [-0.27, 0.73, 5.5, 6.9, 7.8], "r²SCAN+rVV10": [-0.25, 0.82, 4.6, 6.1, 7.2], "optB88-vdW": [-0.28, 0.76, 5.2, 6.6, 7.6], "RPBE": [-0.5, 0.7, 5.8, 7.1, 8.0], "bonds_at_the_saddle": "C–H 1.71 Å", "log10_prefactor": 13.3}, {"step": "CH3CCH* → CH3CCH(g)", "times": "2", "rev-vdW-DF2": [2.22, 2.22, -5.9, -1.9, 0.8], "r²SCAN+rVV10": [2.37, 2.37, -7.5, -3.2, -0.3], "optB88-vdW": [2.24, 2.24, -6.1, -2.1, 0.7], "RPBE": [1.42, 1.42, 2.5, 5.1, 6.8], "log10_prefactor": 17.6}, {"step": "2 H* → H2*", "times": "3", "values": "as above"}, {"step": "H2* → H2(g)", "times": "3", "values": "as above"}]}, "by_thermodynamics": {"about": "Each reactant's most favourable overall reaction by itself or with the film, whatever its rate, among the calculated solids and this network's gases, by rev-vdW-DF2's free energy at 300 °C.", "Sc(acac)3": {"reaction": "20/3 Al3Sc(s) + Sc(acac)3(g) → 5 Al4C3(s) + 2 Sc2O3(s) + 11/3 ScH2(s) + 41/6 H2(g)", "electronic energy, and free energy at 200, 300 and 400 °C with each gas at 1 bar, in eV": {"rev-vdW-DF2": [-19.54, -23.54, -23.83, -24.15], "r²SCAN+rVV10": [-22.09, -26.09, -26.38, -26.7], "optB88-vdW": [-23.13, -27.12, -27.42, -27.74], "RPBE": [-10.64, -14.64, -14.93, -15.25]}, "agreement": "The functionals agree on the sign at 300 °C, where they differ by up to 12.49 eV, or 54% of its mean size."}, "Al(N(CH3)2)3": {"reaction": "5 Al3Sc(s) + [Al(N(CH3)2)3]2(g) → 4 Al4C3(s) + AlN(s) + 5 ScN(s) + 18 H2(g)", "electronic energy, and free energy at 200, 300 and 400 °C with each gas at 1 bar, in eV": {"rev-vdW-DF2": [-10.71, -23.68, -25.5, -27.38], "r²SCAN+rVV10": [-11.86, -24.83, -26.65, -28.53], "optB88-vdW": [-13.3, -26.26, -28.09, -29.96], "RPBE": [-4.86, -17.83, -19.65, -21.53]}, "agreement": "The functionals agree on the sign at 300 °C, where they differ by up to 8.44 eV, or 34% of its mean size."}, "H2": "none"}, "decomposition_in_the_gas": {"method": "Single points in Gaussian bases in our DFT code, on PBE0-D3(BJ) structures, for the single steps that a search with the learned potential OrbMol-v2 found likeliest. Saddles have transition-state theory's rates, and bonds that break without one a ceiling, from rejoining at every collision. The rates are for 10 Pa of the vapour in 100 Pa of N2, and are forward ones alone, so less is lost where the products rejoin. Surfaces, chains and routes of several steps aren't counted, and can be far faster. Against 5 measured rates of silanes' and aluminium alkyls' eliminations at high pressure, the rates were off by a mean factor of 18.1 in ωB97M-V, 19.8 in PBE0-D3(BJ) and 86.0 in r²SCAN-D4. As free-energy barriers, in ωB97M-V, 8 differences between them of over 0.2 eV (0.68 on average) were 29% off, and 100% had the right sign. So ωB97M-V missed our pass mark (tenfold, with differences under 50% off and 85% right in sign). No transition metal's rate was checked, nor the slowing at low pressure. These rates aren't in the simulation.", "Sc(acac)3": {"fastest_at_400_°C": "Sc(acac)3 → Sc(CH3C(O)CHC(CH2)O)(acac) + Hacac", "log10 of a ceiling on the calculated channels' forward rate per second at 200, 300 and 400 °C": {"ωB97M-V": [-12.7, -7.0, -3.0], "PBE0-D3(BJ)": [-10.7, -5.3, -1.6], "r²SCAN-D4": [-11.4, -6.0, -2.1], "ωB97M(2)": [-13.0, -7.3, -3.2]}}, "Al(N(CH3)2)3": {"fastest_at_400_°C": "Al(N(CH3)2)3 → AlH(N(CH3)2)2 + CH3NCH2", "doubts": ["These are the rates of the route through single Al(N(CH3)2)3 alone, and neither the vapour's rate nor a ceiling on it: at 300 °C it's mostly oligomers, which may decompose far faster by themselves.", "Some of these results are doubtful; see the notes after them."], "log10 of the calculated channels' forward rate per second at 200, 300 and 400 °C": {"ωB97M-V": [-10.5, -5.0, -1.2], "PBE0-D3(BJ)": [-9.6, -4.3, -0.5], "r²SCAN-D4": [-8.3, -3.2, 0.4], "ωB97M(2)": [-10.5, -5.0, -1.2], "CCSD(T)": [-10.8, -5.3, -1.4]}, "notes_on_the_results": {"doubts": ["The splitting of Al2(N(CH3)2)6 isn't counted as decomposition. In ωB97M-V, under 0.1% of the formula units in 10 Pa are single Al(N(CH3)2)3 at 100 °C, and 16.8% at 400 °C. The total lacks their reactions with each other, and the oligomers' own channels."]}}, "H2": {"fastest_at_400_°C": "H2 → 2 H", "log10 of a ceiling on the calculated channels' forward rate per second at 200, 300 and 400 °C": {"ωB97M-V": [-39.8, -31.6, -25.8], "PBE0-D3(BJ)": [-38.0, -30.1, -24.5], "r²SCAN-D4": [-39.4, -31.3, -25.6], "ωB97M(2)": [-39.8, -31.6, -25.8], "CCSD(T)": [-40.2, -31.9, -26.1]}}}}, "simulated_growth": {"about": "Simulated every 25 °C. Growth is the metal's atoms a nm² in the last cycle, and counts from 0.15. It's unlimited, as in chemical vapour deposition, if it's over 30 or if a dose of the precursor by itself still deposits over a quarter as much after 200 to 1,900 s of it, on the shared steps, which lack any traps or routes that this cycle's add. That deposit may then still be changing, by tenfold or more. What one reactant deposits otherwise is named at about that share, and etching is a net loss of the metal. Such rates assume an endless supply of gas. Self-limited growth needn't be saturated, since the cycle may clear the residues that stop a reactant by itself. A window is where growth is self-limited, the metal's share of the deposit is within 9 at.% of the film's, the precursor doesn't go on depositing with its residues, and no foreign solid is named. One is named only if it's favoured at the end of every dose (in unlimited growth, of the precursor's), among the elements and the incomplete set of compounds, nearly all binary, that were calculated. The face also has to hold over one atom a nm² of each of its foreign elements, even if only in whole ligands, so a solid may be favoured within a window too. Of several, the one that gains most for each of its atoms is named, though another may be more stable. All four functionals put every checked deposition from a halide, a carbonyl or RuO4 too far uphill, by about half of its enthalpy's mean size, so a lack of growth, or etching, may be false even where they agree.", "doubt": "The precursor's carbon has no sink in the model's main runs, so any that stays shuts the face, and limits the growth by assumption. A lack of deposition by the precursor alone, or a window's upper end, is therefore no sign that it's stable. In the other limit, if its carbon can also become graphite with no barrier, which may be too easy, the precursor alone still stops up to 650 °C in rev-vdW-DF2. Other residues, or fragments that don't reach bare C, can still shut the face, so that is no sign of stability either. Near or below the simulated amounts of N* and O*, DFT's layers rebuild the face or react, so their saturation is unsure, and a real face may go on reacting.", "rev-vdW-DF2": {"°C": [100, 150, 200, 250, 300, 350, 400], "Sc in a cycle": [0, 0, 0, 0, 0, 0, 0], "Al in a cycle": [0, 0, 0, 0, 0.0085, 0.0076, 0], "Sc from the precursor alone, with no sink for its carbon": [0, 0, 0, 0, 0, 0, 0], "Sc from the precursor alone, if its residues can form solids, and its carbon graphite, with no barrier": [0, 0, 0, 0, 0, 0.016, 0.012], "still_changing_in_the_last_cycle": "325 to 375 and 425 to 500 °C", "C left in broken ligands by its first dose": [8.2, 8.1, 6.8, 6.8, 6.9, 7.2, 8.4], "at_400_°C_where_the_cycles_give_no_growth": {"left_on_each_nm2": {"Al*": 14, "O*": 14, "C*": 0.092}, "most_limiting_step": "The face is still slowly filling with O, of which the doses remove less than they bring."}}, "r²SCAN+rVV10": {"°C": [100, 150, 200, 250, 300, 350, 400], "Sc in a cycle": [0, 0, 0, 0, 0, 0, 0], "Al in a cycle": [0, 0, 0, 0, 0, 0.012, 0.0058], "Sc from the precursor alone, with no sink for its carbon": [0, 0, 0, 0, 0, 0, 0.0094], "Sc from the precursor alone, if its residues can form solids, and its carbon graphite, with no barrier": [0, 0, 0, 0, 0, 0, 0.017], "still_changing_in_the_last_cycle": "375 to 400, 500 and 575 to 650 °C", "C left in broken ligands by its first dose": [8.2, 8.1, 7.8, 6.7, 6.7, 6.8, 7.1], "at_400_°C_where_the_cycles_give_no_growth": {"left_on_each_nm2": {"O*": 13, "Al*": 13, "C*": 0.14}, "most_limiting_step": "The face is still slowly filling with O, of which the doses remove less than they bring."}}, "optB88-vdW": {"outcomes": {"50 to 75 °C": "no growth of Al3Sc, with solid Sc2O3 favoured", "100 to 125 °C": "no growth of Al3Sc, with solid ScN favoured", "150 to 325 °C": "no growth of Al3Sc, with solid AlN favoured", "350 °C": "no growth of Al3Sc, with solid ScN favoured", "375 to 525 °C": "no growth of Al3Sc, with solid AlN favoured", "550 to 575 °C": "the cycles deposit an excess of the co-reactant's metal, with solid AlN favoured", "600 °C": "no growth of Al3Sc, with solid AlN favoured", "625 to 650 °C": "the cycles deposit an excess of the co-reactant's metal, with solid AlN favoured"}, "°C": [100, 150, 200, 250, 300, 350, 400], "Sc in a cycle": [0, 0, 0, 0, 0, 0.0057, 0.0072], "Al in a cycle": [0, 0, 0, 0, 0.0077, 0.017, 0.021], "Sc from the precursor alone, with no sink for its carbon": [0, 0, 0, 0, 0, 0, 0], "Sc from the precursor alone, if its residues can form solids, and its carbon graphite, with no barrier": [0, 0, 0, 0, 0, 0.019, 0.0071], "still_changing_in_the_last_cycle": "400 to 450, 500 and 550 to 600 °C", "C left in broken ligands by its first dose": [8.3, 8.0, 6.9, 6.9, 6.8, 7.2, 8.8], "at_400_°C_where_the_cycles_give_no_growth": {"most_limiting_step": "The face is still slowly filling with O, of which the doses remove less than they bring."}}, "RPBE": {"outcomes": {"50 to 450 °C": "no growth of Al3Sc", "475 to 650 °C": "no growth of Al3Sc; the co-reactant by itself, from the clean face, goes on depositing its own metal"}, "°C": [100, 150, 200, 250, 300, 350, 400], "Sc in a cycle": [0, 0, 0, 0, 0, 0, 0], "Al in a cycle": [0, 0, 0, 0, 0, 0, 0], "Sc from the precursor alone, with no sink for its carbon": [0, 0, 0, 0, 0, 0, 0], "Sc from the precursor alone, if its residues can form solids, and its carbon graphite, with no barrier": [0, 0, 0, 0, 0, 0, 0], "atoms from Al(N(CH3)2)3 alone, in one dose after a long exposure of the clean face": [0, 0, 0, 0, 0.04, 0.064, 0.097], "still_changing_in_the_last_cycle": "450 to 475 °C", "C left in broken ligands by its first dose": [0, 0, 0, 0, 0, 0, 0], "at_400_°C_where_the_cycles_give_no_growth": {"left_on_each_nm2": {"Al*": 11, "C*": 0.26, "N*": 0.091}}}, "rev-vdW-DF2, if every adsorbate crowds every other": {"50 °C": "no growth of Al3Sc, with solid Al2O3 favoured", "75 °C": "no growth of Al3Sc, with solid Sc2O3 favoured", "100 to 175 °C": "no growth of Al3Sc, with solid C favoured", "200 to 450 °C": "no growth of Al3Sc, with solid AlN favoured", "475 to 500 °C": "no growth of Al3Sc, with solid AlN favoured; the co-reactant by itself, from the clean face, goes on depositing its own metal", "525 to 650 °C": "the cycles deposit an excess of the co-reactant's metal, with solid AlN favoured; the co-reactant by itself, from the clean face, goes on depositing its own metal"}}, "one_simulated_cycle": {"about": "Cycle 100 of rev-vdW-DF2's simulation at 400 °C, on each nm². Only the largest amounts are given.", "doses": [{"dose": "Sc(acac)3", "gases_given_off_less_taken_up": {"H2(g)": 0.0077}, "left_after_its_purge": {"N*": 16, "Al*": 14, "O*": 14, "C*": 0.076}, "change_in_solids": {}}, {"dose": "Al(N(CH3)2)3", "gases_given_off_less_taken_up": {"H2(g)": 0.017}, "left_after_its_purge": {"N*": 16, "Al*": 14, "O*": 14, "C*": 0.068}, "change_in_solids": {}}, {"dose": "H2", "gases_given_off_less_taken_up": {"H2(g)": -0.017, "C2H2(g)": 0.0076}, "left_after_its_purge": {"N*": 16, "Al*": 14, "O*": 14, "C*": 0.092}, "change_in_solids": {}}], "atoms_still_piling_up_in_each_cycle": {"O": 0.0059}}, "simulated_window_up_to_400_°C": {"rev-vdW-DF2": "none", "r²SCAN+rVV10": "none", "optB88-vdW": "none", "RPBE": "none", "agreement": "No functional has one.", "rev-vdW-DF2, if every adsorbate crowds every other": "none"}}